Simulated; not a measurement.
{"formula": "C9H18Cu2N7", "space_group": "P-1", "property": "effective masses", "method": {"name": "r²SCAN+rVV10 without spin–orbit coupling or phonons, as the bare bands' conductivity masses, averaged over each edge's carriers at 300 K", "program": "The DFT code and BoltzTraP2 26.3.1"}, "notes": ["A carrier's mass is the harmonic mean over directions.", "The distance to the next band is the least at one k-point, among the states within 0.1 eV of the edge.", "A density-of-states mass is that of one band with both spins which would hold as many carriers.", "The moments are held in their order, which a real crystal may have lost at 300 K. Another order, even of nearly the same energy, can halve or double a heavy mass.", "Values are capped at 50 mₑ. A heavier mass is only rough, and the interpolation's noise can make it far too light.", "Coordinates of k are in the reciprocal axes of the conventional cell.", "The remaining notes are on the crystal's structure and ground state.", "Without a U, the gap in r²SCAN+rVV10 of a compound with moments on an open d shell can be several times too narrow.", "r²SCAN+rVV10 can choose the wrong magnetic order, or give one to a crystal that really has none."], "caution": "Some of these results are doubtful; see the notes after them.", "values": {"electron_mass_mₑ": "over 50", "electron_masses_by_direction_mₑ": {"at 24° from [11−1]": "over 50", "at 25° from b": "over 50", "at 13° from [101]": "over 50"}, "electron_density_of_states_mass_mₑ": 13, "effective_density_of_conduction_states_at_300_K_per_cm3": 1.2e+21, "conduction_bottom_at": "zone-boundary point k = (0.5, 0.5, 0)", "distance_to_the_next_conduction_band_of_its_spin_eV": 0.0, "distance_to_the_conduction_bottom_of_the_other_spin_eV": 1.9, "hole_mass_mₑ": 14, "hole_masses_by_direction_mₑ": {"at 19° from [10−1]": 7.4, "at 15° from the normal to the ac plane": 15, "at 17° from [101]": 47}, "hole_density_of_states_mass_mₑ": 5.5, "effective_density_of_valence_states_at_300_K_per_cm3": 3.3e+20, "valence_top_at": "zone-boundary point k = (0.5, 0, 0)", "distance_to_the_next_valence_band_of_its_spin_eV": 0.0, "distance_to_the_valence_top_of_the_other_spin_eV": 0.15}, "structure": {"cell": {"a": 7.165, "b": 8.613, "c": 11.399, "alpha": 78, "beta": 72.52, "gamma": 82.06}, "sites": [["Cu", "2i", 0.1021, 0.2358, 0.2947], ["Cu", "2i", 0.4029, 0.0938, 0.6623], ["C", "2i", 0.0648, 0.5381, 0.1562], ["C", "2i", 0.1561, 0.4923, 0.6287], ["C", "2i", 0.2526, 0.0392, 0.1051], ["C", "2i", 0.251, 0.2119, 0.0409], ["C", "2i", 0.2685, 0.4794, 0.0856], ["C", "2i", 0.2874, 0.6154, 0.6289], ["C", "2i", 0.3072, 0.1373, 0.5194], ["C", "2i", 0.3213, 0.9224, 0.795], ["C", "2i", 0.4339, 0.7621, 0.3193], ["N", "2i", 0.0419, 0.4747, 0.2896], ["N", "2i", 0.1149, 0.0291, 0.2322], ["N", "2i", 0.1846, 0.7733, 0.6014], ["N", "2i", 0.2453, 0.1664, 0.4328], ["N", "2i", 0.2745, 0.8129, 0.8742], ["N", "2i", 0.2968, 0.305, 0.1223], ["N", "2i", 0.3271, 0.6771, 0.3103], ["H", "2i", 0.0233, 0.9815, 0.771], ["H", "2i", 0.0483, 0.5062, 0.872], ["H", "2i", 0.047, 0.6687, 0.1384], ["H", "2i", 0.1042, 0.254, 0.0314], ["H", "2i", 0.1429, 0.5256, 0.3141], ["H", "2i", 0.1445, 0.5007, 0.5341], ["H", "2i", 0.1542, 0.9296, 0.2881], ["H", "2i", 0.2157, 0.9639, 0.0505], ["H", "2i", 0.2167, 0.3714, 0.6575], ["H", "2i", 0.1922, 0.7981, 0.5088], ["H", "2i", 0.2546, 0.8593, 0.6166], ["H", "2i", 0.2924, 0.5158, -0.0152], ["H", "2i", 0.3125, 0.6045, 0.7202], ["H", "2i", 0.3561, 0.2268, 0.9476], ["H", "2i", 0.3986, 0.9973, 0.1157], ["H", "2i", 0.3753, 0.5333, 0.1124], ["H", "2i", 0.4305, 0.6025, 0.5607], ["H", "2i", 0.4381, 0.2725, 0.1255]], "relaxed_in": "r²SCAN+rVV10", "starting_structure": "a measured one from the Crystallography Open Database"}, "ground_state": {"method": "r²SCAN+rVV10", "program": "dft", "energy_above_hull_meV_per_atom": 182, "magnetic_order": "ferromagnetic", "kind_of_order_is_decided_in_this_method": false}, "notes_on_the_results": {"notes": ["Electrons, whose edge lies at the zone-boundary point k = (0.5, 0.5, 0): 51 mₑ at 24° from [11−1], 79 at 25° from b and 310 at 13° from [101], with a harmonic mean of 84. Their density-of-states mass, that of one band with both spins which would hold as many carriers as all their valleys do, is 13.2 mₑ. At the edge's own wavevector, the next band of its spin lies 0.03 eV higher. Among the states within 0.1 eV of the edge, that vertical distance falls to zero. The other spin's edge lies about 1.90 eV higher.", "The gap of these bands, 1.60 eV, is well under HSE06's, 3.56, but HSE06 can overstate the gaps of such compounds, so either may be the nearer.", "The interpolation failed our checks on a uniform k-mesh of 90 points, so these masses are from one of 270, with any finer points near the band edges.", "The remaining notes are on the crystal's structure and ground state.", "Its volume ends 6% smaller than in the measured structure from which it began. The calculation leaves out thermal and zero-point expansion.", "The magnetic order is undecided, since the lowest states are too close to rank with confidence.", "The gap depends on the order: in r²SCAN+rVV10 and on the same k-points, another state, with opposed spins and no net moment, has a gap that is 0.06 eV wider."], "on_the_method": {"known_error": "We have no test on magnets or on crystals of molecules or on bands as narrow as its electrons' and holes', whose masses depend strongly on the functional, and whose real carriers often hop as small polarons."}}, "run_times": {"this_property": ["r²SCAN+rVV10 single point with band energies, 12 runs (72 atoms, 72 k-points, spin-polarised): from 56 s (bands at 1 k-point) to 10 min (bands at 320 k-points) on 16 vCPUs (Intel Xeon), summing to 43 min.", "BoltzTraP2, band interpolation and Boltzmann transport, 2 runs (72 atoms, 12 bands): 3 s (150 irreducible k-points) and 19 s (866 irreducible k-points) on 4 vCPUs (AMD EPYC).", "Together these used 11 vCPU-hours."]}}